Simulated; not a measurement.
{"formula": "Na2LiCrF6", "space_group": "P2_1/c", "property": "orbital make-up of the electronic states", "method": {"name": "r²SCAN+U (U = 1 eV on Cr), with Löwdin's projections of the states", "program": "our DFT code", "known_error": "In our tests on eleven compounds of Cr to Ni, VASP's U, which acts on other orbitals than our DFT code's, gave the d states 1 to 9 points more of the valence edge, in one made the lowest empty state another band's, and moved the d states' centre up by up to 0.4 eV and the anion's p down by up to 0.6 in the five where those were compared, while another choice of orbitals often changes a share by 10 to 60% of itself."}, "notes": ["Our DFT code projects the states on free atoms' orbitals, made orthogonal by Löwdin's method, and our own script averages over energy, so counts and shares are approximate.", "A shell's centre is the mean energy of the middle 80% of its filled states, over all its element's atoms, and its marks are the means around their 10% and 90% points. Its count includes its share of the bonds, so a formally empty shell has one too.", "What a shell has below the lowest energy that is counted, as in the 2s bands of N, O and F, is left out, so its count can be short.", "Energies are from the valence-band top, and states are counted down to −12 eV. A shell may have gaps between its marks, so its centre is a mean and needn't be a level. Weight in a distant band can pull a mark far out, and the centre too.", "The U lowers the filled states of the shell that it acts on and raises the empty ones, so these figures depend on its size.", "The shares of the highest filled and the lowest empty state are means over any states that are degenerate with them. Those within 0.3 eV can differ, since a flatter band nearby can outweigh that state.", "The rest of the states lies in shells that aren't named, such as most elements' outer s, or in no orbital, as between the atoms. Most metals' empty p shells aren't projected on, so their neighbours' counts and shares take in part of that weight.", "The remaining notes are on the crystal's structure and ground state.", "In our tests on five chlorides and bromides, the gap in r²SCAN with a U was up to 1.5 eV too narrow. We have tested no fluoride, whose gap may be several eV too narrow.", "r²SCAN+U can choose the wrong magnetic order, or give one to a crystal that really has none."], "caution": "The crystal's structure or ground state is in some doubt; see the notes after the results.", "values": {"filled_shells": {"Cr 3d": {"electrons_per_atom": 3.9, "centre_eV": -2.1, "lower_mark_eV": -5.0, "upper_mark_eV": -0.1}, "F 2p": {"electrons_per_atom": 5.7, "centre_eV": -3.58, "lower_mark_eV": -4.9, "upper_mark_eV": -2.5}}, "shares_within_0.3_eV_of_the_valence_band_top_percent": {"Cr 3d": 69, "F 2p": 27, "the rest": 4}, "shares_within_0.3_eV_of_the_conduction_band_bottom_percent": {"Cr 3d": 73, "F 2p": 20, "the rest": 7}, "shares_of_the_highest_filled_state_percent": {"Cr 3d": 66, "F 2p": 32, "the rest": 2}, "shares_of_the_lowest_empty_state_percent": {"Cr 3d": 75, "F 2p": 18, "the rest": 7}, "other_spins_edge_below_the_valence_band_top_eV": 2.38, "other_spins_edge_above_the_conduction_band_bottom_eV": 0.77, "top_and_bottom_have_opposite_spins": false}, "structure": {"cell": {"a": 5.289, "b": 5.463, "c": 9.198, "beta": 124.75}, "sites": [["Na", "4e", 0.2336, 0.0563, 0.7488], ["Li", "2a", 0, 0, 0], ["Cr", "2d", 0.5, 0, 0.5], ["F", "4e", 0.161, 0.196, 0.4526], ["F", "4e", 0.2573, 0.7117, 0.4487], ["F", "4e", 0.3518, 0.03, 0.2567]], "relaxed_in": "r²SCAN+U (U = 1 eV on Cr)", "starting_structure": "a calculated one from the Alexandria database"}, "ground_state": {"method": "r²SCAN+U", "program": "our DFT code", "energy_above_hull_meV_per_atom": 2, "magnetic_order": "ferromagnetic", "kind_of_order_is_decided_in_this_method": false}, "notes_on_the_results": {"notes": ["The remaining notes are on the crystal's structure and ground state.", "Learned potentials relaxed some other structures of this formula and put them higher, and DFT didn't calculate them, so one may still be lower.", "The magnetic order is undecided, since the lowest states are too close to rank with confidence.", "The gap depends on the order: in r²SCAN+U and on the same k-points, another state, with opposed spins and no net moment, has a gap that is 0.08 eV wider."]}, "run_times": {"this_property": ["Our DFT code, r²SCAN+U single point with density of states (20 atoms, 100 k-points, 880-point k-mesh for the density of states, spin-polarised): 82 s on 16 vCPUs (Intel Xeon)."]}}